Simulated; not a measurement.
{"formula": "RhVSe4", "space_group": "Cm", "property": "relaxed structure and formation energy", "method": {"name": "r²SCAN+rVV10", "program": "dft", "known_error": "On layered crystals in our tests, it missed measured formation enthalpies by 0.08 eV per atom and volumes by 1.9% on average. Its competing phases and elements may have used one too. Put on one zero, their energies agreed within 0.13 meV per atom in nine of ten, but about one magnetic run in fifty ended in another state."}, "notes": ["A learned potential took the relaxation's first steps, and DFT finished it. No distortion of lower symmetry was looked for, except any that an order of spins or orbitals brings, so the crystal may be unstable against one.", "The hull is built from a list of measured and predicted phases of these elements, in the same method. Most of those were relaxed by a learned potential and then loosely by DFT, which in a few left the potential's cell as it was.", "In our tests the cohesive energies of 22 transition metals missed by 0.4 eV per atom on average, and a compound carries its elements' errors in proportion.", "The states at the Fermi level are averaged over about 0.1 eV.", "A label such as Se1 counts that element's sites, in the structure's order.", "The formation energy is relative to fcc Rh, bcc V and trigonal Se.", "Our list of phases has no other structure of this formula, so none was compared."], "structure": {"cell": {"a": 12.938, "b": 3.475, "c": 5.854, "beta": 112.71}, "sites": [["Rh", "2a", 0, 0, 0], ["V", "2a", 0.4925, 0, 0.5877], ["Se", "2a", 0.1032, 0, 0.4592], ["Se", "2a", 0.3919, 0, 0.1074], ["Se", "2a", 0.6364, 0, 0.9773], ["Se", "2a", 0.8568, 0, 0.5732]], "relaxed_in": "r²SCAN+rVV10", "before_relaxation": {"source": "a guess, made by putting other elements into another crystal's structure, and relaxing or resizing it with learned potentials", "space_group": "Cm", "cell": {"a": 13.455, "b": 3.474, "c": 5.798, "beta": 101.94}, "sites": [["Rh", "2a", 0, 0, 0], ["V", "2a", 0.493, 0, 0.5853], ["Se", "2a", 0.097, 0, 0.4177], ["Se", "2a", 0.3982, 0, 0.1502], ["Se", "2a", 0.6234, 0, 0.924], ["Se", "2a", 0.8683, 0, 0.6314]]}}, "values": {"formation_energy_eV_per_atom": -0.683, "energy_above_hull_meV_per_atom": 23, "cohesive_energy_eV_per_atom": 4.28, "band_gap_eV": 0.0, "states_at_fermi_level_per_eV_per_atom": 0.13, "unenhanced_sommerfeld_coefficient_mJ_per_K2_per_mol_of_atoms": 0.3, "density_g_per_cm3": 6.42, "volume_Å3_per_atom": 20.24, "magnetic_order": "none", "dimensions_of_bonding": 2, "is_polar": true, "nearest_neighbours_Å": {"V–Se": 2.32, "Rh–Se": 2.46}, "neighbours": {"Rh": "6 Se at 2.46 to 2.52 Å and 2 V at 2.95 Å [RhSe₆ octahedron, angles 81 to 102°]", "V": "6 Se at 2.32 to 2.60 Å and 2 Rh at 2.95 Å [VSe₆ octahedron, uneven bonds, angles 78 to 109°]", "Se1": "1 Rh at 2.50 Å and 2 V at 2.54 Å", "Se2": "2 Rh at 2.46 Å and 1 V at 2.60 Å", "Se3": "1 V at 2.32 Å and 2 Rh at 2.52 Å", "Se4": "2 V at 2.45 Å and 1 Rh at 2.47 Å"}, "shortest_distances_of_other_pairs_Å": {"Rh–Rh": 3.48, "V–V": 3.48}, "lowest_mixture_of_other_formulas": [{"formula": "V5Se8", "space_group": "C2/m", "share_of_atoms": 0.433, "formation_energy_eV_per_atom": -0.987, "structure_is_from": "the Materials Project"}, {"formula": "Rh3Se8", "space_group": "R-3", "share_of_atoms": 0.367, "formation_energy_eV_per_atom": -0.474, "structure_is_from": "the Materials Project"}, {"formula": "RhSe2", "space_group": "Pnma", "share_of_atoms": 0.2, "formation_energy_eV_per_atom": -0.525, "structure_is_from": "the Materials Project"}], "energy_above_that_mixture_meV_per_atom": 23}, "notes_on_the_results": {"notes": ["Through its 6 Se, Rh shares edges with 2 Rh and 4 V. Through its 6 Se, V shares edges with 4 Rh and 2 V.", "The strongest bonds, judged by their lengths, form layers, and the shortest contact between those is Se–Se at 3.54 Å.", "No lower state came from starting with parallel or opposed spins.", "It has no gap, as the valence and conduction bands overlap, by at least 0.23 eV."]}, "run_times": {"relaxation_and_ground_state": ["The learned potential PET-OMat, first guess at the structure, which DFT may not use (6 atoms): 9 s on 4 vCPUs (AMD EPYC).", "r²SCAN+rVV10 single point, 3 runs (6 atoms): from 13 s (288 k-points, light settings) to 22 s (80 k-points, spin-polarised) on 4 vCPUs (AMD EPYC), summing to 51 s.", "r²SCAN+rVV10 single point, 7 runs (spin-polarised, light settings): from 7 s (6 atoms, 288 k-points) to 54 s (12 atoms, 144 k-points) on 16 vCPUs (AMD EPYC), summing to 3.1 min.", "r²SCAN+rVV10 relaxation, 3 runs (6 atoms): from 15 s (160 k-points, 10 steps) to 37 s (784 k-points, 6 steps) on 16 vCPUs (AMD EPYC), summing to 79 s.", "r²SCAN+rVV10 single point with band energies, 2 runs (6 atoms, 384 k-points): 18 s (bands at 488 k-points) and 64 s (bands at 1,712 k-points) on 16 vCPUs (AMD EPYC).", "r²SCAN+rVV10 single point with band energies, 2 runs (6 atoms, 384 k-points): 25 s (bands at 24 k-points) and 32 s (bands at 26 k-points) on 4 vCPUs (AMD EPYC).", "Together these used 1.7 vCPU-hours."]}}